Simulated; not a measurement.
{"formula": "SrRh4P2", "space_group": "P4_2/mnm", "property": "orbital make-up of the electronic states", "method": {"name": "r²SCAN, with Löwdin's projections of the states", "program": "our DFT code", "known_error": "In our tests on 61 crystals, our DFT code and VASP agreed within 0.05 eV on a centre and 1 point on a share nine times in ten, but another choice of orbitals often changes a share by 10 to 60% of itself, and typically moves a centre by 0.1 eV, or by 0.3 for an early metal's d and 0.7 for a metal's p."}, "notes": ["Our DFT code projects the states on free atoms' orbitals, made orthogonal by Löwdin's method, and our own script averages over energy, so counts and shares are approximate.", "A shell's centre is the mean energy of the middle 80% of its filled states, over all its element's atoms, and its marks are the means around their 10% and 90% points. Its count includes its share of the bonds, so a formally empty shell has one too.", "Energies are from the Fermi level, and states are counted down to −12 eV, or −17 for P 3p. A shell may have gaps between its marks, so its centre is a mean and needn't be a level. Weight in a distant band can pull a mark far out, and the centre too.", "Densities of states are of both spins, and are converged to about 5%, except beside narrow peaks and in dips. Those at the Fermi level are averaged over about 0.1 eV, so beside a steep edge they take in its tail.", "The rest of the states lies in shells that aren't named, such as most elements' outer s, or in no orbital, as between the atoms. Most metals' empty p shells aren't projected on, so their neighbours' counts and shares take in part of that weight.", "The empty d shell of Sr is projected on for the shares, and not for the counts.", "The d shell of Sr is wide enough to take in part of the neighbours' states, so its weight at the Fermi level can be too high."], "structure": {"cell": {"a": 7.707, "c": 3.667}, "sites": [["Sr", "2a", 0, 0, 0], ["Rh", "8i", 0.1688, 0.5766, 0], ["P", "4f", 0.2687, 0.2687, 0]], "relaxed_in": "r²SCAN", "starting_structure": "a calculated one from the Alexandria database"}, "values": {"filled_shells": {"Rh 4d": {"electrons_per_atom": 8.4, "centre_eV": -2.8, "lower_mark_eV": -5.5, "upper_mark_eV": -0.7}, "P 3p": {"electrons_per_atom": 3.6, "centre_eV": -4.81, "lower_mark_eV": -6.5, "upper_mark_eV": -1.6}}, "states_at_the_fermi_level_per_eV_per_atom": 0.48, "mean_states_per_eV_per_atom_in_ranges_from_the_fermi_level": {"−1.5 to 0 eV": 0.9, "−0.3 to 0 eV": 0.52, "0 to 0.3 eV": 0.58, "0 to 1.5 eV": 0.53}, "shares_at_the_fermi_level_percent": {"Rh 4d": 71, "P 3p": 14, "Sr 4d": 6, "the rest": 9}, "states_at_the_fermi_level_per_eV_per_atom_of_its_element": {"Sr 4d": 0.21, "Rh 4d": 0.6, "P 3p": 0.24}}, "ground_state": {"method": "r²SCAN", "program": "our DFT code", "energy_above_hull_meV_per_atom": 70, "magnetic_order": "none"}, "notes_on_the_results": {"notes": ["Within 1.5 eV of the Fermi level the density of states, per eV and atom and averaged over about 0.1 eV, is highest (1.17) at −1.10 eV. Within 1.5 eV of the Fermi level it is lowest (0.40) at +0.80 eV."]}, "run_times": {"this_property": ["Our DFT code, r²SCAN single point with density of states, 2 runs (14 atoms, 250 k-points, 1,458-point k-mesh for the density of states): 24 to 37 s each on 16 vCPUs (Intel Xeon).", "Of these, the runs added for the analysis of the shells (methods run: r²SCAN) used 6.4 vCPU-minutes.", "Of these, the runs added for the analysis of the Fermi level (methods run: r²SCAN) used 9.9 vCPU-minutes.", "A calculation may also rest on runs that weren't added for it."]}}